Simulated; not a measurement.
{"formula": "MnV4O12", "space_group": "C2", "property": "refractive index and optical absorption", "method": {"name": "r²SCAN+U by independent particles, moved to HSE06's gap, without excitons, local fields, phonons or spin–orbit coupling", "program": "dft", "known_error": "We have no test on magnets, and in our tests on 54 other crystals with direct gaps over 1.2 eV, it missed the refractive index measured below the gap by 3% on average."}, "notes": ["In a magnet one shift for all transitions is crude, and those within an ion's own shell, which colour many such crystals, are missing.", "The onsets share the error of HSE06's gap. In our tests on 44 magnetic insulators of 3d metals, HSE06 missed the measured gap, mostly an edge of absorption, by 0.7 eV on average, and was usually too wide.", "The remaining notes are on the crystal's structure and ground state.", "In our tests on oxides, the gap in r²SCAN with a U missed measured ones by 0.5 eV on average, and was about as often too wide as too narrow.", "r²SCAN+U can choose the wrong magnetic order, or give one to a crystal that really has none."], "structure": {"cell": {"a": 9.809, "b": 8.482, "c": 5.883, "beta": 109.69}, "sites": [["Mn", "2a", 0, 0.0056, 0], ["V", "4c", 0.1993, 0.6686, 0.983], ["V", "4c", 0.2201, 0.4902, 0.5095], ["O", "4c", 0.0997, 0.0054, 0.3308], ["O", "4c", 0.1208, 0.1702, 0.9538], ["O", "4c", 0.1307, 0.5763, 0.7022], ["O", "4c", 0.1318, 0.8544, 0.9602], ["O", "4c", 0.156, 0.5621, 0.2002], ["O", "4c", 0.1826, 0.3075, 0.4928]], "relaxed_in": "r²SCAN+U (U = 1.7 eV on Mn and 1 eV on V)", "starting_structure": "a calculated one from the Materials Project"}, "values": {"refractive_index_at_long_wavelengths": 2.2, "electronic_permittivity": 4.86, "refractive_index_at_589_nm": 2.32, "refractive_index_at_589_nm_by_polarisation": {"at 25° from c": 2.26, "at 44° from a": 2.35, "along b": 2.36}, "birefringence_at_long_wavelengths": 0.097, "birefringence_at_589_nm": 0.103, "abbe_number": 13, "onset_of_direct_absorption_at_1_per_μm_eV": 3.13, "onset_above_band_gap_eV": 0.27, "onset_of_direct_absorption_at_10_per_μm_eV": 3.5, "direct_absorption_at_589_nm_per_μm": 0, "efficiency_of_an_ideal_solar_cell_0.5_μm_thick_by_direct_absorption_percent": 3.7}, "ground_state": {"method": "r²SCAN+U", "program": "dft", "energy_above_hull_meV_per_atom": 66, "magnetic_order": "antiferromagnetic"}, "notes_on_the_results": {"notes": ["Every transition is moved up by 1.11 eV, which makes the least direct gap 2.95 eV, as in HSE06. The band gap in HSE06 is 2.86 eV, and without phonons nothing is absorbed between the two.", "The transition across r²SCAN+U's least direct gap is forbidden or nearly so: its Kane energy 2|p|²/m is under 0.01 eV. The first transition at that point whose mean Kane energy is 1 eV or more lies 2.23 eV higher.", "Some polarisation reaches 1 per μm at 2.97 eV, and at 3.15 eV all of them do, a spread of 0.17 eV. The first polarisation lies along b and the last at 37° from a, 90° apart. In between, the strongest absorption falls back to 0.77 per μm, at 3.10 eV.", "Up to 10 eV, the mean ε₂, smoothed by 0.1 eV, has peaks of 6.9 at 5.4 eV and 5.3 at 6.9 eV.", "Sunlight (AM1.5G) offers 2.6 mA/cm² above the band gap of 2.86 eV, of which a film 500 nm thick on a mirror, with no reflection at its front, absorbs 1.6 by direct transitions. With only the radiative loss of a perfect absorber with that gap, a film's efficiency would be 3.7%."]}, "run_times": {"this_property": ["HSE06 single point with band energies (34 atoms, 20 k-points, bands at 9 k-points, spin-polarised): 3.8 min on 16 vCPUs (AMD EPYC).", "r²SCAN+U single point with independent-particle optics (34 atoms, 90 k-points, 45-point k-mesh for the optics, 289 bands, k·p interpolation between the k-points, spin-polarised): 2.5 min on 16 vCPUs (AMD EPYC).", "r²SCAN+U single point with independent-particle optics (34 atoms, 90 k-points, 1 k-point for the optics, 98 empty bands, spin-polarised): 2.8 min on 16 vCPUs (AMD EPYC).", "Together these used 2.4 vCPU-hours."]}}